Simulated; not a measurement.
{"formula": "Ca2Pt8Si", "space_group": "Amm2", "property": "plasma frequency and Fermi velocity", "method": {"name": "r²SCAN", "program": "Our DFT code and BoltzTraP2 26.3.1", "known_error": "In our tests on 28 metals, its plasma frequencies missed the measured ones by 13% in the median and were mostly too high, most of all in the magnets Fe and FeSn, at 1.7 and 2.6 times the measured."}, "notes": ["BoltzTraP2 interpolated the bands from 1243 irreducible k-points. The sums over the Fermi surface are at 300 K, without spin–orbit coupling. The plasma frequency is Drude's, unscreened. All electrons are taken to have one mean free path λ, which isn't calculated. Correlations that make electrons heavier are left out."], "structure": {"cell": {"a": 4.231, "b": 17.446, "c": 5.41}, "sites": [["Ca", "4d", 0, 0.1209, 0], ["Pt", "2a", 0, 0, 0.4911], ["Pt", "2b", 0.5, 0, 0.8518], ["Pt", "4d", 0, 0.2008, 0.503], ["Pt", "4e", 0.5, 0.1106, 0.4983], ["Pt", "4e", 0.5, 0.2495, 0.2523], ["Si", "2b", 0.5, 0, 0.2635]], "relaxed_in": "r²SCAN", "starting_structure": "a calculated one, made by putting other elements into a structure from the Materials Project or the Crystallography Open Database and relaxing it with the learned potential PET-OMat"}, "values": {"plasma_frequency_eV": 3.64, "rms_fermi_velocity_1e5_m_per_s": 4.64, "resistivity_times_mean_free_path_1e-16_ohm_m2": 18.4, "lowest_plasma_frequency_eV": 2.96, "highest_plasma_frequency_eV": 4.38, "resistivity_times_mean_free_path_along_best_axis_1e-16_ohm_m2": 13.5, "resistivity_times_mean_free_path_along_worst_axis_1e-16_ohm_m2": 27.1}, "ground_state": {"method": "r²SCAN", "program": "our DFT code", "energy_above_hull_meV_per_atom": 32, "magnetic_order": "none"}, "repeats": [{"of": "a sum over the Fermi surface", "report": ["Fermi surface at 300 K, on the structure that our DFT code relaxed, by BoltzTraP2 on VASP's bands in r²SCAN without spin–orbit coupling.", "The plasma frequency is 4.37 eV along a, 3.44 along c and 2.96 along b, with a root mean square of 3.64. The root-mean-square velocity is 4.63 × 10⁵ m/s. On its own k-mesh and at 300 K, this sum has 0.43 states per eV and atom at the Fermi level.", "With one mean free path for all electrons, the resistivity times that path is 13.5 × 10⁻¹⁶ Ω m² along a, 19.2 along c and 27.0 along b, with a harmonic mean of 18.4.", "Each run chooses its own uniform k-mesh, which here has 8,064 points, so part of any difference from another run may be the mesh's."], "run_times": {"this_calculation": ["BoltzTraP2, band interpolation and Boltzmann transport, 4 runs (11 atoms, 7 bands): from 4 s (79 irreducible k-points) to 11 s (1,243 irreducible k-points) on 4 vCPUs (AMD EPYC), summing to 26 s."]}}], "notes_on_the_results": {"notes": ["The plasma frequency is 4.38 eV along a, 3.45 along c and 2.96 along b, with a root mean square of 3.64. On their own k-mesh, these sums have 0.43 states per eV and atom at the Fermi level.", "The resistivity times λ is 13.5 × 10⁻¹⁶ Ω m² along a, 19.2 along c and 27.1 along b, with a harmonic mean of 18.4."]}, "run_times": {"this_property": ["Our DFT code, r²SCAN single point with band energies, 8 runs (11 atoms, 240 k-points): from 15 s (bands at 79 k-points) to 41 s (bands at 320 k-points) on 16 vCPUs (AMD EPYC), summing to 4.0 min.", "BoltzTraP2, band interpolation and Boltzmann transport, 4 runs (11 atoms, 7 bands): from 3 s (79 irreducible k-points) to 11 s (1,243 irreducible k-points) on 4 vCPUs (AMD EPYC), summing to 25 s.", "Together these used 66 vCPU-minutes."]}}